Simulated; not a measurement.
{"formula": "Li2BaTcCl8", "space_group": "P-1", "property": "altermagnetism and spin splitting", "method": {"name": "r²SCAN+rVV10", "program": "dft", "known_error": "Its classing of a given order agreed with a second analysis for all 137 antiferromagnets in our tests, so it is as sure as the calculated order and structure."}, "notes": ["The remaining notes are on the crystal's structure and ground state.", "Without a U, the gap in r²SCAN+rVV10 of a compound with moments on an open d shell can be several times too narrow.", "r²SCAN+rVV10 can choose the wrong magnetic order, or give one to a crystal that really has none."], "values": {"is_altermagnet": false, "largest_spin_moment_within_a_sphere_μB": 2.02}, "structure": {"cell": {"a": 5.962, "b": 6.527, "c": 8.636, "alpha": 116.74, "beta": 92.83, "gamma": 95.13}, "sites": [["Li", "2i", 0.4822, 0.6735, 0.1942], ["Ba", "1a", 0, 0, 0], ["Tc", "1b", 0, 0, 0.5], ["Cl", "2i", 0.073, 0.7105, 0.2191], ["Cl", "2i", 0.1702, 0.8013, 0.6336], ["Cl", "2i", 0.3414, 0.2225, 0.5232], ["Cl", "2i", 0.4766, 0.2746, 0.0538]], "relaxed_in": "r²SCAN+rVV10", "starting_structure": "a calculated one from the Alexandria database"}, "ground_state": {"method": "r²SCAN+rVV10", "program": "dft", "energy_above_hull_meV_per_atom": 72, "magnetic_order": "antiferromagnetic"}, "notes_on_the_results": {"notes": ["In the calculated order, spins are opposed in all of the Tc–Tc pairs at 5.96 Å and in all at 6.53 Å. The real crystal's pattern can be another.", "It isn't an altermagnet, since a translation takes one spin's atoms to the other's, which makes the two spins' bands the same at every k-point. None of the orders that were searched is one."]}}